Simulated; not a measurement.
{"property": "core-level binding energies and their shifts (XPS)", "surface": "bare Ir(111)", "species": "EtOH (ethanol), adsorbed whole. Its O is bonded to 1 Ir of the surface.", "structure_from": "r²SCAN+rVV10 in our DFT code relaxed it, after a search with a learned potential. It's the lowest structure found in which the adsorbate stays whole, and its reactions, which may lead lower, weren't searched for. In that functional it lies at -0.94 eV from the clean slab and the free adsorbate.", "series": ["Core levels after adsorption of water and the alcohols, ROH, on bare Ir(111), changing the group R", "Core levels after adsorption of ethyl compounds, EtX, on bare Ir(111), changing the head group X", "Core levels after adsorption of EtOH on the close-packed faces of bare metals, changing the metal"], "slab": "The slab was cut from the bulk crystal, with 4 atomic layers. The lowest 2 are held at the bulk's places. Here its cell has 64 Ir, 2 C, O and 6 H in all, on 1.02 nm², which makes 0.98 of the added species per nm².", "definition": "A binding energy is the energy that takes one electron out of that atom's core shell, with the other electrons relaxed and the nuclei held, as in the main line of an X-ray photoelectron spectrum (XPS). It counts from the Fermi level. For a shift from a gas, the clean face's work function is added. A shift is this line less the other, so that a positive one is a higher binding energy. Its initial-state part is the change in the depth of the shell's Kohn–Sham level without a hole, and its final-state part is the rest, which is negative where the hole is better screened. Satellites, multiplets and vibrations are left out.", "method": "Plane-wave PAW DFT in VASP 6.6.1, in r²SCAN, RPBE and PBEsol, all on that one structure, with a cutoff of 450 eV, real-space projectors, Gaussian smearing of 0.15 eV, a shifted 3×3 mesh, and the Coulomb kernel cut off across the vacuum. The PAW files are Ir, C, O and H. Each energy is the difference of two self-consistent total energies, with and without the hole (ΔSCF). The hole is spherical and has no spin, and the rest of the core is frozen. The runs have no spin. The electron goes to the Fermi level. Our own classical correction, for a charge and its mirror image with the calculated dipole, takes out the repulsion of the hole's periodic images. Charges are Bader's, from critic2, and count the hole's own. They're only a rough guide to a shift, since a hole makes its atom's basin swell, and the border between two atoms of one element moves easily. So a species' gain of Bader electrons overstates what the hole draws from the slab, most of all where its atom is bonded to the surface. A bond here is a distance within about 0.4 Å of the sum of two covalent radii.", "scale": "The calculation gives only differences, so each functional is made to match one measured line of each element, which no shift depends on: O 1s at 539.9 eV in H2O gas (as given by Ozaki et al., 2016); C 1s at 290.84 eV in CH4 gas (as given by Wang and Chong, 2025); Ir 4f7/2 at 60.8 eV from the Fermi level in iridium (as given by the X-Ray Data Booklet).", "known_errors": "Our lab check was on faces of metals, clean and with atoms or small molecules. r²SCAN missed 19 measured shifts of the substrate's own top atoms by 0.07 eV on average, or 20% of their mean size (RPBE by 0.06 eV and PBEsol by 0.06 eV), and by 0.1 at most, and had the right sign in 15 of the 15 of 0.2 eV or more. It missed 34 binding energies by 0.20 eV on average, or 0.05% (RPBE by 0.26 eV and PBEsol by 0.27 eV), and by 0.7 at most. In a change of those from one species or surface to another it missed by 0.29 eV, or 23% of the changes' mean size. That met our own marks. On the molecules by which we chose the PAW files, r²SCAN's shifts differed on average from those of all-electron PySCF, whose whole core relaxes, by 0.03 eV for O (2%; 8 molecules; 0.05 eV in the final-state part alone) and 0.05 eV for C (1%; 10 molecules; 0.03 eV in the final-state part alone). No all-electron calculation has tested the frozen core of Ir. In tests on Al, Cu or Ru, a line moved by 0.02 eV on average and 0.07 at most with the holes twice as far apart, at the same coverage (6 holes, in PBEsol); by 0.01 eV on average and 0.02 at most with a finer k-mesh (6 holes, in PBEsol); by 0.04 eV on average and 0.14 at most with a cutoff of 600 eV and exact projectors (6 holes, in r²SCAN). At the top of a tall species the holes' distance moved one by 0.11 eV. No thicker slab of a metal was tested. No shift of a surface species from a free molecule was checked against measurements, and such a one also has the error of the face's vacuum level. The lines are for this coverage, and include the field of the species in the other cells. In three PBEsol tests outside metals, a quarter of the coverage moved a line by 0.14 to 0.37 eV, or 14 to 27% of the species' change to the vacuum level. A line also depends on its structure: bonds 0.02 Å shorter moved one molecule's Hf 4f by 0.22 eV.", "substrate": {"about": "Its own lines are of a hole in a supercell of 64 atoms of the bulk crystal, at the slab's calculated lattice. The scales' crystals have lattices of their own, so even a pure metal's line can differ a little from the one that sets its scale.", "binding_energy_eV": {"Ir 4f7/2": {"r²SCAN": 60.81, "RPBE": 60.81, "PBEsol": 60.81}}, "clean_face's_work_function_eV": {"r²SCAN": 5.56, "RPBE": 5.35, "PBEsol": 5.64}, "work_function_with_the_species_in_r²SCAN_eV": 4.58}, "lines": [{"line": "O 1s", "atom": "O1", "which_is": "O in EtOH, bonded to H and C, and to Ir of the surface", "atoms_like_it_with_itself": 1, "bond_lengths_ang": {"H": [0.97], "C": [1.46], "surface Ir": [2.24]}, "height_over_the_clean_face's_outermost_heavy_atom_ang": 2.3, "binding_energy_eV": {"r²SCAN": 532.65, "RPBE": 532.66, "PBEsol": 532.66}, "shifts": [{"from": "free EtOH's O bonded to H and C", "eV": {"r²SCAN": -0.55, "RPBE": -0.72, "PBEsol": -0.53}, "initial-state_part_in_r²SCAN_eV": 2.87, "final-state_part_in_r²SCAN_eV": -3.42}], "in_r²SCAN": {"bader_charge_without_and_with_the_hole_e": [-1.14, -0.86], "species'_gain_of_bader_electrons_with_the_hole": 0.41, "correction_for_the_hole's_images_already_included_eV": -0.04}}, {"line": "C 1s", "atom": "C2", "which_is": "C in EtOH, bonded to 2 H, O and C", "atoms_like_it_with_itself": 1, "bond_lengths_ang": {"H": [1.09, 1.1], "O": [1.46], "C": [1.5]}, "height_over_the_clean_face's_outermost_heavy_atom_ang": 3.1, "binding_energy_eV": {"r²SCAN": 286.02, "RPBE": 285.99, "PBEsol": 285.9}, "shifts": [{"from": "free EtOH's C bonded to 2 H, O and C", "eV": {"r²SCAN": -0.76, "RPBE": -0.92, "PBEsol": -0.81}, "initial-state_part_in_r²SCAN_eV": 1.69, "final-state_part_in_r²SCAN_eV": -2.45}], "in_r²SCAN": {"bader_charge_without_and_with_the_hole_e": [0.41, -0.61], "species'_gain_of_bader_electrons_with_the_hole": 0.38, "correction_for_the_hole's_images_already_included_eV": -0.1}}, {"line": "C 1s", "atom": "C3", "which_is": "C in EtOH, bonded to 3 H and C", "atoms_like_it_with_itself": 1, "bond_lengths_ang": {"H": [1.09, 1.09, 1.1], "C": [1.5]}, "height_over_the_clean_face's_outermost_heavy_atom_ang": 3.4, "binding_energy_eV": {"r²SCAN": 284.37, "RPBE": 284.44, "PBEsol": 284.28}, "shifts": [{"from": "free EtOH's C bonded to 3 H and C", "eV": {"r²SCAN": -0.8, "RPBE": -0.92, "PBEsol": -0.84}, "initial-state_part_in_r²SCAN_eV": 1.39, "final-state_part_in_r²SCAN_eV": -2.19}], "in_r²SCAN": {"bader_charge_without_and_with_the_hole_e": [0.02, -1.12], "species'_gain_of_bader_electrons_with_the_hole": 0.3, "correction_for_the_hole's_images_already_included_eV": -0.17}}, {"line": "Ir 4f7/2", "atom": "Ir4", "which_is": "surface Ir bonded to 9 Ir, and to O of the species", "atoms_like_it_with_itself": 1, "bond_lengths_ang": {"Ir": "2.70 to 2.74", "species O": [2.24]}, "height_over_the_clean_face's_outermost_heavy_atom_ang": 0.1, "binding_energy_eV": {"r²SCAN": 60.64, "RPBE": 60.62, "PBEsol": 60.64}, "shifts": [{"from": "the substrate's own line", "eV": {"r²SCAN": -0.17, "RPBE": -0.19, "PBEsol": -0.17}, "initial-state_part_in_r²SCAN_eV": -0.19, "final-state_part_in_r²SCAN_eV": 0.02}], "in_r²SCAN": {"bader_charge_without_and_with_the_hole_e": [0.11, -0.05], "correction_for_the_hole's_images_already_included_eV": 0.0}}], "agreement_of_the_functionals": {"shifts_whose_sign_they_agree_on": 4, "shifts_whose_sign_they_disagree_on": 0, "their_mean_span": "0.12 eV, or 21% of the shifts' mean size"}, "clean_face's_top_atoms'_binding_energies_in_r²SCAN_eV": ["Ir bonded to 9 Ir, 0.0 Å deep: 60.34", "Ir bonded to 12 Ir, 2.2 Å deep: 60.96"], "structure": {"about": "In Å, with z along the outward normal. The atoms with lines are numbered, and the rest of the species and the slab's nearest atoms follow.", "cell_ang": [[10.844, 0.0, 0.0], [-5.422, 9.391, 0.0], [0.0, 0.0, 21.0]], "atoms": ["O1 0.00 0.00 0.00", "C2 -0.85 0.84 0.84", "C3 -2.12 0.11 1.14", "Ir4 -0.17 -0.01 -2.24", "H -1.92 -0.85 1.63", "H -2.68 -0.10 0.22", "H -2.75 0.72 1.78", "H -1.03 1.79 0.30", "H -0.28 1.06 1.75", "H 0.91 0.32 0.06", "Ir -2.89 -0.01 -2.29", "Ir -1.51 0.77 -4.44", "Ir -0.16 -1.56 -4.44", "Ir 1.19 0.77 -4.44", "Ir -1.52 2.36 -2.29", "Ir -1.53 -2.37 -2.30", "Ir 1.20 -2.37 -2.29", "Ir 2.57 -0.01 -2.29", "Ir 1.20 2.36 -2.30"]}, "run_times": ["the ground state of a slab in VASP, in PBEsol and then RPBE and then r²SCAN (73 atoms): 1,513 s on 16 vCPUs (AMD EPYC).", "a core hole of a slab in VASP, in PBEsol and then RPBE and then r²SCAN, 4 runs (73 atoms): 1,816 to 2,417 s each on 16 vCPUs (AMD EPYC)."]}